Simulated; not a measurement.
{"material": "PtSn on Si(111)", "family": "metallic compounds on silicon and germanium", "design": {"semiconductor": "Si", "face": "(111)", "contact": "PtSn"}, "name": "PtSn on Si(111)", "semiconductor": "Si", "semiconductor_face": "(111)", "contact": "PtSn", "contact_structure": "relaxed from COD 1539840", "contact_space_group": "P6_3/mmc", "spin": "none, so any magnetic order is left out", "terminating_element": null, "segregated_element": null, "method": "Periodic cells of alternating semiconductor and contact, each with two interfaces and its own orientation of the contact, which takes the strain. The learned potential PET-MAD chose each cell's endings and arrangement. Our DFT code then relaxed all but the semiconductor's middle in r²SCAN (PAW, 480 eV). A barrier joins r²SCAN's Fermi level to the bulk's HSE06 band edges through the electrostatic potential in that middle, with spin–orbit coupling in the valence edge. It and the interface energy are means of the cell's two interfaces. The interface energy is against the bulk semiconductor and the strained contact, whose strain energy is the learned potential's, at the chemical potentials given, and against the pure element for any added atoms. A relaxation has settled once its forces are under 0.12 eV/Å and the next step promises under 0.03 eV, or once they are under 0.35 eV/Å and two steps have gained under 0.03 eV.", "check_against_measurements": {"summary": "This method failed its comparison with measurements on such contacts. Against published barriers of 12 compound contacts on Si and Ge, half of them sputtered nitrides and most with one reading, it was 0.30 eV off (root mean square). The difference between two contacts was 0.36 eV off, which is worse than the 0.26 eV of predicting none, and had the right sign in only 7 of 18 pairs that differ by 0.2 eV or more. Three of the nitrides, including the worst miss, had an amorphous layer at the interface, which the calculation lacks, but it fails without them too. SiGe and interface energies are unchecked. So these values are this method's, and aren't known to be a real contact's.", "properties": {}}, "notes": ["every interface is clean and at 0 K; the search lets the outer 3 to 4 Å of each crystal mix, which for a reactive metal can take up most or all of the contact, as that may be only 11 Å thick", "the search is short and can miss the lowest arrangement, and the barriers have no image lowering or band bending", "the k-mesh is shifted to leave out the zone's centre, so states at a band's very edge aren't sampled; a negative barrier means that the Fermi level lies in the band, and its size is rough", "VASP supplied the band edges' small steps from the k-mesh to the true extrema, and the spin–orbit shift"], "electron_barrier_eV": 0.62, "hole_barrier_eV": 0.5, "hse06_band_gap_eV": 1.12, "interface_energy_J_per_m2": 0.23, "values_are": "means over the cells", "cells_without_a_result": 0, "barrier_standard_error_eV": 0.1, "barrier_standard_error_is": "from the 0.14 eV by which such a contact's cells usually scatter", "chemical_potentials_against_the_elements_eV": {"Si": 0.0, "Pt": -0.67, "Sn": -0.67}, "cells": [{"contact_face": "(10-10)", "contact_strains_percent": [2.2, -3.2], "area_angstrom2": 89.7, "formula": "Pt42Si113Sn32", "electron_barrier_eV": 0.58, "hole_barrier_eV": 0.54, "interface_energy_J_per_m2": 0.21, "k_mesh": [4, 2, 1], "largest_force_eV_per_angstrom": 0.081, "relaxation_settled": true, "thickest_mixed_layer_angstrom": 0.7, "contact_atoms": 74, "contact_atoms_over_3.6_angstrom_from_the_semiconductors": 47, "structure_from_the_learned_potential": {"lattice_angstrom": [[0.0, 6.662, 0.0], [-13.463, -3.331, 0.0], [1.054, -1.939, 41.592]], "species": ["Sn", "Sn", "Sn", "Sn", "Sn", "Sn", "Sn", "Sn", "Pt", "Pt", "Pt", "Pt", "Pt", "Pt", "Pt", "Pt", "Pt", "Pt", "Si", "Si", "Si", "Si", "Si", "Si", "Si", "Si", "Si", "Si", "Si", "Si", "Si", "Si", "Si", "Si", "Si", "Si", "Si", "Si", "Si", "Si", "Si", "Si", "Si", "Si", "Si", "Si", "Si", "Si", "Si", "Si", "Si", "Si", "Si", "Si", "Si", "Si", "Si", "Si", "Si", "Si", "Si", "Si", "Si", "Si", "Si", "Si", "Si", "Si", "Si", "Si", "Si", "Si", "Si", "Si", "Si", "Si", "Si", "Si", "Si", "Si", "Si", "Si", "Si", "Si", "Si", "Si", "Si", "Si", "Si", "Si", "Si", "Si", "Si", "Si", "Si", "Si", "Si", "Si", "Si", "Si", "Si", "Si", "Si", "Si", "Si", "Si", "Si", "Si", "Si", "Si", "Si", "Si", "Si", "Si", "Si", "Si", "Si", "Si", "Si", "Si", "Si", "Si", "Si", "Si", "Si", "Si", "Si", "Si", "Si", "Si", "Pt", "Pt", "Pt", "Pt", "Pt", "Pt", "Pt", "Pt", "Si", "Sn", "Sn", "Sn", "Sn", "Sn", "Sn", "Sn", "Sn", "Pt", "Pt", "Pt", "Pt", "Pt", "Pt", "Pt", "Pt", "Sn", "Sn", "Sn", "Sn", "Sn", "Sn", "Sn", "Sn", "Pt", "Pt", "Pt", "Pt", "Pt", "Pt", "Pt", "Pt", "Sn", "Sn", "Sn", "Sn", "Sn", "Sn", "Sn", "Sn", "Pt", "Pt", "Pt", "Pt", "Pt", "Pt", "Pt", "Pt"], "cartesian_positions_angstrom": [[-2.955, 0.553, -17.457], [-12.952, -0.284, -17.523], [-6.357, 4.694, -17.517], [-9.674, 2.222, -17.568], [-13.166, 2.855, -16.643], [-9.643, -1.114, -16.684], [-6.454, 1.512, -16.594], [-2.947, 3.87, -16.219], [-0.566, 4.068, -15.099], [-5.328, 3.691, -15.098], [-9.082, 1.015, -15.03], [-3.865, -0.414, -14.805], [-10.123, 3.559, -14.812], [-11.587, -0.576, -14.831], [-7.685, -1.54, -14.773], [-1.937, 1.482, -14.712], [-12.959, 3.317, -14.153], [-6.259, 1.127, -14.07], [-7.906, 2.894, -13.937], [-11.286, 1.615, -13.923], [-1.749, 5.763, -13.864], [-4.067, 2.031, -13.855], [-0.045, 2.263, -13.579], [-9.636, -0.992, -13.594], [-5.707, -1.141, -13.557], [-7.624, 2.28, -11.573], [-11.502, 2.152, -11.549], [-1.917, 5.557, -11.476], [-3.844, 2.225, -11.468], [0.002, 2.235, -11.267], [-9.612, -1.09, -11.28], [-5.734, -1.132, -11.253], [-9.598, 3.291, -10.678], [-13.429, 3.286, -10.66], [-7.668, 0.063, -10.63], [-1.951, 3.353, -10.621], [-3.799, 0.025, -10.602], [-5.746, 3.298, -10.579], [-11.538, 0.019, -10.533], [-9.615, 3.318, -8.295], [-13.441, 3.313, -8.28], [-7.686, 0.028, -8.261], [-1.938, 3.339, -8.258], [-3.82, 0.01, -8.246], [-5.772, 3.318, -8.232], [-11.54, 0.008, -8.2], [-7.701, 4.45, -7.482], [-1.895, 1.112, -7.469], [-11.53, -2.232, -7.469], [-3.85, 4.447, -7.458], [-0.013, 4.442, -7.453], [-5.754, 1.104, -7.452], [-9.608, 1.119, -7.452], [-7.693, 4.442, -5.104], [-3.846, 4.442, -5.104], [-5.77, 1.11, -5.104], [0.0, 4.442, -5.104], [-1.923, 1.11, -5.104], [-9.616, 1.11, -5.104], [-11.539, -2.221, -5.104], [-5.77, -1.11, -4.318], [-1.923, 5.552, -4.318], [-3.846, 2.221, -4.318], [-11.539, 2.221, -4.318], [0.0, 2.221, -4.318], [-7.693, 2.221, -4.318], [-9.616, -1.11, -4.318], [-5.77, -1.11, -1.963], [-1.923, 5.552, -1.963], [-3.846, 2.221, -1.963], [-11.539, 2.221, -1.963], [0.0, 2.221, -1.963], [-7.693, 2.221, -1.963], [-9.616, -1.11, -1.963], [-3.846, 0.0, -1.178], [0.0, 6.662, -1.178], [-1.923, 3.331, -1.178], [-9.616, 3.331, -1.178], [-11.539, 0.0, -1.178], [-5.77, 3.331, -1.178], [-7.693, 0.0, -1.178], [-3.846, 0.0, 1.178], [0.0, 6.662, 1.178], [-1.923, 3.331, 1.178], [-9.616, 3.331, 1.178], [-11.539, 0.0, 1.178], [-5.77, 3.331, 1.178], [-7.693, 0.0, 1.178], [-1.923, 1.11, 1.963], [-11.539, -2.221, 1.963], [0.0, 4.442, 1.963], [-7.693, 4.442, 1.963], [-9.616, 1.11, 1.963], [-3.846, 4.442, 1.963], [-5.77, 1.11, 1.963], [-1.923, 1.11, 4.318], [-11.539, -2.221, 4.318], [0.0, 4.442, 4.318], [-7.693, 4.442, 4.318], [-9.616, 1.11, 4.318], [-3.846, 4.442, 4.318], [-5.77, 1.11, 4.318], [0.0, 2.221, 5.104], [-9.616, -1.11, 5.104], [-11.539, 2.221, 5.104], [-5.77, -1.11, 5.104], [-7.693, 2.221, 5.104], [-1.923, 5.552, 5.104], [-3.846, 2.221, 5.104], [-11.516, 2.212, 7.42], [-1.945, 5.526, 7.43], [-3.902, 2.188, 7.442], [-5.769, -1.12, 7.463], [-9.613, -1.071, 7.481], [-13.459, -1.077, 7.508], [-7.662, 2.217, 7.511], [-13.456, 3.308, 8.115], [-9.614, 3.348, 8.184], [-2.013, 3.298, 8.219], [-3.837, -0.025, 8.249], [-7.67, -0.023, 8.324], [-5.754, 3.358, 8.336], [-11.512, 0.052, 8.353], [-13.394, 3.143, 10.415], [-2.611, 3.169, 10.501], [-9.541, 3.265, 10.514], [-3.62, -0.115, 10.606], [-7.712, -0.285, 10.712], [-11.306, 0.472, 10.727], [-5.658, 3.635, 10.738], [-1.647, 1.205, 11.367], [-1.75, 5.182, 11.446], [-12.298, -1.486, 11.474], [-11.483, 2.628, 11.682], [-5.568, -0.792, 11.705], [-7.813, 4.207, 11.679], [-9.18, 1.212, 11.744], [-4.34, 1.931, 11.817], [-0.539, 3.263, 12.052], [-10.076, -1.159, 12.924], [-6.773, 1.599, 12.959], [-3.638, 4.215, 13.155], [-0.194, 6.471, 13.332], [-10.313, 2.253, 14.246], [-3.608, 0.873, 14.324], [-6.898, 4.906, 14.285], [-0.214, 3.191, 14.622], [-4.372, 5.154, 15.539], [-1.093, 0.897, 15.644], [-7.733, 2.597, 15.38], [-11.129, 0.053, 15.577], [-2.731, 3.047, 15.667], [-12.818, 2.153, 15.677], [-6.118, 0.508, 15.516], [-9.496, -2.045, 15.416], [-1.906, 5.309, 16.865], [-11.967, -2.209, 16.767], [-5.264, 2.811, 16.717], [-8.622, 0.292, 16.635], [-5.224, -0.514, 17.938], [-1.895, 1.953, 18.037], [-8.614, 3.621, 17.819], [-11.997, 1.098, 18.007], [-6.092, 3.833, 19.079], [-2.733, -0.333, 19.259], [-9.446, 1.344, 19.038], [-12.839, -1.18, 19.187], [-4.401, 1.758, 19.179], [-1.063, 4.235, 19.248], [-7.775, -0.756, 19.029], [-11.133, 3.416, 19.134], [-3.592, 4.026, 20.436], [-0.206, 6.55, 20.42], [-6.951, 1.535, 20.238], [-10.274, -0.938, 20.253], [-6.914, 4.856, 21.465], [-3.561, 0.709, 21.632], [-10.311, 2.362, 21.487], [-0.214, 3.176, 21.626], [-7.788, 2.544, 22.625], [-4.433, 5.038, 22.83], [-11.092, 0.07, 22.666], [-1.068, 0.9, 22.912], [-6.126, 0.497, 22.621], [-2.713, 2.987, 22.89], [-9.431, -1.984, 22.612], [-12.813, 2.19, 22.773]]}, "structure_relaxed_in_r2scan": {"lattice_angstrom": [[0.0, 6.662, 0.0], [-13.463, -3.331, 0.0], [1.035, -1.943, 41.557]], "species": ["Sn", "Sn", "Sn", "Sn", "Sn", "Sn", "Sn", "Sn", "Pt", "Pt", "Pt", "Pt", "Pt", "Pt", "Pt", "Pt", "Pt", "Pt", "Si", "Si", "Si", "Si", "Si", "Si", "Si", "Si", "Si", "Si", "Si", "Si", "Si", "Si", "Si", "Si", "Si", "Si", "Si", "Si", "Si", "Si", "Si", "Si", "Si", "Si", "Si", "Si", "Si", "Si", "Si", "Si", "Si", "Si", "Si", "Si", "Si", "Si", "Si", "Si", "Si", "Si", "Si", "Si", "Si", "Si", "Si", "Si", "Si", "Si", "Si", "Si", "Si", "Si", "Si", "Si", "Si", "Si", "Si", "Si", "Si", "Si", "Si", "Si", "Si", "Si", "Si", "Si", "Si", "Si", "Si", "Si", "Si", "Si", "Si", "Si", "Si", "Si", "Si", "Si", "Si", "Si", "Si", "Si", "Si", "Si", "Si", "Si", "Si", "Si", "Si", "Si", "Si", "Si", "Si", "Si", "Si", "Si", "Si", "Si", "Si", "Si", "Si", "Si", "Si", "Si", "Si", "Si", "Si", "Si", "Si", "Si", "Pt", "Pt", "Pt", "Pt", "Pt", "Pt", "Pt", "Pt", "Si", "Sn", "Sn", "Sn", "Sn", "Sn", "Sn", "Sn", "Sn", "Pt", "Pt", "Pt", "Pt", "Pt", "Pt", "Pt", "Pt", "Sn", "Sn", "Sn", "Sn", "Sn", "Sn", "Sn", "Sn", "Pt", "Pt", "Pt", "Pt", "Pt", "Pt", "Pt", "Pt", "Sn", "Sn", "Sn", "Sn", "Sn", "Sn", "Sn", "Sn", "Pt", "Pt", "Pt", "Pt", "Pt", "Pt", "Pt", "Pt"], "cartesian_positions_angstrom": [[-2.949, 0.552, -17.422], [-12.878, -0.334, -17.475], [-6.367, 4.704, -17.461], [-9.702, 2.245, -17.532], [-13.195, 2.795, -16.631], [-9.675, -1.128, -16.674], [-6.6, 1.462, -16.543], [-2.96, 3.869, -16.194], [-0.6, 4.067, -15.087], [-5.333, 3.675, -15.076], [-9.044, 1.005, -15.074], [-3.884, -0.432, -14.86], [-10.12, 3.59, -14.775], [-11.562, -0.48, -14.83], [-7.712, -1.575, -14.726], [-1.918, 1.492, -14.717], [-12.986, 3.314, -14.164], [-6.194, 1.132, -14.047], [-7.906, 2.861, -13.896], [-11.257, 1.668, -13.89], [-1.767, 5.789, -13.871], [-4.04, 2.024, -13.848], [0.011, 2.252, -13.58], [-9.655, -0.976, -13.562], [-5.716, -1.142, -13.55], [-7.65, 2.291, -11.529], [-11.5, 2.158, -11.511], [-1.928, 5.564, -11.479], [-3.833, 2.23, -11.464], [0.01, 2.244, -11.272], [-9.617, -1.086, -11.259], [-5.736, -1.138, -11.251], [-9.604, 3.3, -10.647], [-13.437, 3.292, -10.674], [-7.667, 0.062, -10.632], [-1.943, 3.358, -10.625], [-3.806, 0.025, -10.61], [-5.745, 3.294, -10.581], [-11.537, 0.024, -10.517], [-9.615, 3.321, -8.271], [-13.45, 3.315, -8.286], [-7.682, 0.028, -8.261], [-1.94, 3.344, -8.26], [-3.825, 0.012, -8.25], [-5.769, 3.316, -8.231], [-11.54, 0.009, -8.185], [-7.696, 4.448, -7.483], [-1.902, 1.114, -7.474], [-11.537, -2.236, -7.47], [-3.851, 4.448, -7.462], [-0.015, 4.444, -7.454], [-5.755, 1.104, -7.451], [-9.604, 1.115, -7.449], [-7.693, 4.442, -5.104], [-3.846, 4.442, -5.104], [-5.77, 1.11, -5.104], [0.0, 4.442, -5.104], [-1.923, 1.11, -5.104], [-9.616, 1.11, -5.104], [-11.539, -2.221, -5.104], [-5.77, -1.11, -4.318], [-1.923, 5.552, -4.318], [-3.846, 2.221, -4.318], [-11.539, 2.221, -4.318], [0.0, 2.221, -4.318], [-7.693, 2.221, -4.318], [-9.616, -1.11, -4.318], [-5.77, -1.11, -1.963], [-1.923, 5.552, -1.963], [-3.846, 2.221, -1.963], [-11.539, 2.221, -1.963], [0.0, 2.221, -1.963], [-7.693, 2.221, -1.963], [-9.616, -1.11, -1.963], [-3.846, 0.0, -1.178], [0.0, 6.662, -1.178], [-1.923, 3.331, -1.178], [-9.616, 3.331, -1.178], [-11.539, 0.0, -1.178], [-5.77, 3.331, -1.178], [-7.693, 0.0, -1.178], [-3.846, 0.0, 1.178], [0.0, 6.662, 1.178], [-1.923, 3.331, 1.178], [-9.616, 3.331, 1.178], [-11.539, 0.0, 1.178], [-5.77, 3.331, 1.178], [-7.693, 0.0, 1.178], [-1.923, 1.11, 1.963], [-11.539, -2.221, 1.963], [0.0, 4.442, 1.963], [-7.693, 4.442, 1.963], [-9.616, 1.11, 1.963], [-3.846, 4.442, 1.963], [-5.77, 1.11, 1.963], [-1.923, 1.11, 4.318], [-11.539, -2.221, 4.318], [0.0, 4.442, 4.318], [-7.693, 4.442, 4.318], [-9.616, 1.11, 4.318], [-3.846, 4.442, 4.318], [-5.77, 1.11, 4.318], [0.0, 2.221, 5.104], [-9.616, -1.11, 5.104], [-11.539, 2.221, 5.104], [-5.77, -1.11, 5.104], [-7.693, 2.221, 5.104], [-1.923, 5.552, 5.104], [-3.846, 2.221, 5.104], [-11.514, 2.21, 7.422], [-1.947, 5.525, 7.434], [-3.906, 2.19, 7.448], [-5.758, -1.126, 7.466], [-9.597, -1.082, 7.485], [-13.452, -1.085, 7.508], [-7.674, 2.21, 7.518], [-13.454, 3.304, 8.099], [-9.623, 3.342, 8.209], [-1.999, 3.292, 8.205], [-3.835, -0.024, 8.254], [-7.653, -0.036, 8.324], [-5.771, 3.352, 8.336], [-11.503, 0.039, 8.331], [-13.404, 3.156, 10.398], [-2.563, 3.199, 10.495], [-9.59, 3.238, 10.536], [-3.619, -0.117, 10.604], [-7.701, -0.32, 10.714], [-11.285, 0.452, 10.694], [-5.67, 3.621, 10.742], [-1.629, 1.235, 11.367], [-1.736, 5.199, 11.468], [-12.332, -1.47, 11.474], [-11.53, 2.595, 11.701], [-5.557, -0.828, 11.716], [-7.836, 4.175, 11.665], [-9.173, 1.177, 11.722], [-4.29, 1.969, 11.786], [-0.531, 3.291, 12.064], [-10.078, -1.18, 12.89], [-6.756, 1.592, 12.91], [-3.634, 4.221, 13.159], [-0.21, 6.483, 13.344], [-10.311, 2.276, 14.209], [-3.585, 0.863, 14.293], [-6.898, 4.94, 14.261], [-0.204, 3.194, 14.633], [-4.387, 5.16, 15.525], [-1.113, 0.892, 15.628], [-7.712, 2.626, 15.321], [-11.116, 0.077, 15.54], [-2.734, 3.058, 15.624], [-12.808, 2.17, 15.674], [-6.115, 0.527, 15.487], [-9.502, -2.037, 15.4], [-1.916, 5.315, 16.861], [-11.964, -2.189, 16.748], [-5.26, 2.816, 16.686], [-8.613, 0.307, 16.603], [-5.224, -0.494, 17.923], [-1.897, 1.94, 18.018], [-8.606, 3.634, 17.784], [-12.015, 1.104, 18.0], [-6.08, 3.848, 19.053], [-2.747, -0.325, 19.264], [-9.445, 1.361, 18.997], [-12.85, -1.182, 19.18], [-4.401, 1.774, 19.174], [-1.082, 4.229, 19.237], [-7.776, -0.745, 19.014], [-11.146, 3.419, 19.123], [-3.599, 4.038, 20.46], [-0.219, 6.546, 20.434], [-6.96, 1.556, 20.231], [-10.278, -0.928, 20.231], [-6.914, 4.852, 21.447], [-3.567, 0.7, 21.642], [-10.316, 2.357, 21.475], [-0.226, 3.164, 21.621], [-7.784, 2.543, 22.635], [-4.452, 5.042, 22.882], [-11.101, 0.055, 22.66], [-1.091, 0.886, 22.931], [-6.12, 0.507, 22.613], [-2.73, 2.995, 22.881], [-9.419, -1.978, 22.573], [-12.835, 2.177, 22.788]]}}, {"contact_face": "(10-10)", "contact_strains_percent": [3.6, -1.8], "area_angstrom2": 115.3, "formula": "Pt52Si162Sn40", "electron_barrier_eV": 0.66, "hole_barrier_eV": 0.46, "interface_energy_J_per_m2": 0.26, "k_mesh": [4, 2, 1], "largest_force_eV_per_angstrom": 0.106, "relaxation_settled": true, "thickest_mixed_layer_angstrom": 1.1, "contact_atoms": 92, "contact_atoms_over_3.6_angstrom_from_the_semiconductors": 58, "structure_from_the_learned_potential": {"lattice_angstrom": [[-1.923, 9.993, 0.0], [-11.539, 0.0, 0.0], [-0.911, 0.336, 44.167]], "species": ["Sn", "Sn", "Sn", "Sn", "Sn", "Sn", "Sn", "Sn", "Sn", "Sn", "Pt", "Pt", "Pt", "Pt", "Pt", "Pt", "Pt", "Pt", "Pt", "Pt", "Pt", "Si", "Si", "Si", "Si", "Si", "Si", "Si", "Si", "Si", "Si", "Si", "Si", "Si", "Si", "Si", "Si", "Si", "Si", "Si", "Si", "Si", "Si", "Si", "Si", "Si", "Si", "Si", "Si", "Si", "Si", "Si", "Si", "Si", "Si", "Si", "Si", "Si", "Si", "Si", "Si", "Si", "Si", "Si", "Si", "Si", "Si", "Si", "Si", "Si", "Si", "Si", "Si", "Si", "Si", "Si", "Si", "Si", "Si", "Si", "Si", "Si", "Si", "Si", "Si", "Si", "Si", "Si", "Si", "Si", "Si", "Si", "Si", "Si", "Si", "Si", "Si", "Si", "Si", "Si", "Si", "Si", "Si", "Si", "Si", "Si", "Si", "Si", "Si", "Si", "Si", "Si", "Si", "Si", "Si", "Si", "Si", "Si", "Si", "Si", "Si", "Si", "Si", "Si", "Si", "Si", "Si", "Si", "Si", "Si", "Si", "Si", "Si", "Si", "Si", "Si", "Si", "Si", "Si", "Si", "Si", "Si", "Si", "Si", "Si", "Si", "Si", "Si", "Si", "Si", "Si", "Si", "Si", "Si", "Si", "Si", "Si", "Si", "Si", "Si", "Si", "Si", "Si", "Si", "Si", "Si", "Si", "Si", "Si", "Si", "Si", "Si", "Si", "Si", "Pt", "Si", "Si", "Si", "Pt", "Si", "Pt", "Si", "Si", "Si", "Si", "Si", "Pt", "Pt", "Pt", "Pt", "Pt", "Pt", "Pt", "Pt", "Sn", "Sn", "Sn", "Sn", "Sn", "Sn", "Sn", "Sn", "Sn", "Sn", "Pt", "Pt", "Pt", "Pt", "Pt", "Pt", "Pt", "Pt", "Pt", "Pt", "Sn", "Sn", "Sn", "Sn", "Sn", "Sn", "Sn", "Sn", "Sn", "Sn", "Pt", "Pt", "Pt", "Pt", "Pt", "Pt", "Pt", "Pt", "Pt", "Pt", "Sn", "Sn", "Sn", "Sn", "Sn", "Sn", "Sn", "Sn", "Sn", "Sn", "Pt", "Pt", "Pt", "Pt", "Pt", "Pt", "Pt", "Pt", "Pt", "Pt"], "cartesian_positions_angstrom": [[-9.993, 9.431, -17.375], [-4.894, 7.329, -17.352], [-11.464, 5.377, -17.332], [-6.467, 3.429, -17.38], [-1.424, 1.366, -17.263], [-9.634, 2.884, -16.255], [-3.387, 4.302, -16.272], [-7.958, 6.527, -16.194], [-5.118, 0.205, -16.02], [-1.757, 8.07, -15.972], [-10.66, 7.476, -15.319], [-2.832, 0.505, -14.937], [-5.954, 7.867, -14.818], [-3.595, 6.465, -14.81], [-1.634, 2.905, -14.787], [-5.488, 3.552, -14.792], [-9.319, 9.849, -14.73], [-11.083, 4.808, -14.635], [-8.104, 4.395, -14.59], [-0.15, 0.316, -14.484], [-9.304, 1.628, -14.003], [-1.766, 5.215, -13.909], [-11.553, 9.214, -13.856], [-7.0, 2.048, -13.83], [-6.021, 5.674, -13.83], [-3.733, 2.35, -13.821], [-3.771, 8.687, -13.791], [-7.982, 8.256, -13.631], [-9.351, 6.178, -13.612], [-11.271, 2.677, -13.46], [-7.662, 2.153, -11.508], [-1.92, 5.502, -11.503], [-11.552, 8.873, -11.482], [-5.816, 5.566, -11.444], [-3.829, 2.228, -11.439], [-3.82, 8.855, -11.431], [-7.711, 8.837, -11.363], [-9.594, 5.619, -11.333], [-11.528, 2.286, -11.211], [-5.76, 9.981, -10.684], [-3.842, 6.625, -10.673], [-5.773, 3.331, -10.658], [-11.578, 6.662, -10.642], [-13.447, 9.99, -10.621], [-9.634, 9.961, -10.615], [-9.535, 3.363, -10.606], [-1.952, 3.352, -10.551], [-7.671, 6.665, -10.495], [-3.839, 6.651, -8.292], [-5.764, 9.995, -8.296], [-5.762, 3.328, -8.282], [-11.553, 6.668, -8.272], [-13.459, 9.991, -8.257], [-9.62, 9.992, -8.256], [-9.575, 3.348, -8.245], [-1.933, 3.344, -8.211], [-7.676, 6.663, -8.173], [-5.763, 1.108, -7.477], [-11.524, 4.447, -7.469], [-1.924, 1.108, -7.468], [-1.93, 7.77, -7.465], [-5.743, 7.784, -7.463], [-9.613, 1.117, -7.464], [-9.625, 7.773, -7.459], [-3.857, 4.448, -7.455], [-7.663, 4.437, -7.44], [-7.693, 4.442, -5.104], [-9.616, 7.773, -5.104], [-9.616, 1.11, -5.104], [-3.846, 4.442, -5.104], [-5.77, 7.773, -5.104], [-5.77, 1.11, -5.104], [-11.539, 4.442, -5.104], [-1.923, 7.773, -5.104], [-1.923, 1.11, -5.104], [-5.77, 5.552, -4.318], [-7.693, 8.883, -4.318], [-7.693, 2.221, -4.318], [-1.923, 5.552, -4.318], [-3.846, 8.883, -4.318], [-3.846, 2.221, -4.318], [-9.616, 5.552, -4.318], [-11.539, 8.883, -4.318], [-11.539, 2.221, -4.318], [-5.77, 5.552, -1.963], [-7.693, 8.883, -1.963], [-7.693, 2.221, -1.963], [-1.923, 5.552, -1.963], [-3.846, 8.883, -1.963], [-3.846, 2.221, -1.963], [-9.616, 5.552, -1.963], [-11.539, 8.883, -1.963], [-11.539, 2.221, -1.963], [-3.846, 6.662, -1.178], [-5.77, 9.993, -1.178], [-5.77, 3.331, -1.178], [-11.539, 6.662, -1.178], [-1.923, 9.993, -1.178], [-1.923, 3.331, -1.178], [-7.693, 6.662, -1.178], [-9.616, 9.993, -1.178], [-9.616, 3.331, -1.178], [-3.846, 6.662, 1.178], [-5.77, 9.993, 1.178], [-5.77, 3.331, 1.178], [-11.539, 6.662, 1.178], [-1.923, 9.993, 1.178], [-1.923, 3.331, 1.178], [-7.693, 6.662, 1.178], [-9.616, 9.993, 1.178], [-9.616, 3.331, 1.178], [-1.923, 7.773, 1.963], [-1.923, 1.11, 1.963], [-3.846, 4.442, 1.963], [-9.616, 7.773, 1.963], [-9.616, 1.11, 1.963], [-11.539, 4.442, 1.963], [-5.77, 7.773, 1.963], [-5.77, 1.11, 1.963], [-7.693, 4.442, 1.963], [-1.923, 7.773, 4.318], [-1.923, 1.11, 4.318], [-3.846, 4.442, 4.318], [-9.616, 7.773, 4.318], [-9.616, 1.11, 4.318], [-11.539, 4.442, 4.318], [-5.77, 7.773, 4.318], [-5.77, 1.11, 4.318], [-7.693, 4.442, 4.318], [-11.539, 8.883, 5.104], [-11.539, 2.221, 5.104], [-1.923, 5.552, 5.104], [-7.693, 8.883, 5.104], [-7.693, 2.221, 5.104], [-9.616, 5.552, 5.104], [-3.846, 8.883, 5.104], [-3.846, 2.221, 5.104], [-5.77, 5.552, 5.104], [-3.85, 2.236, 7.436], [-3.836, 8.885, 7.455], [-11.558, 2.226, 7.453], [-1.897, 5.57, 7.456], [-7.738, 8.866, 7.462], [-5.777, 5.533, 7.47], [-9.644, 5.563, 7.471], [-11.525, 8.881, 7.478], [-7.69, 2.2, 7.484], [-5.803, 9.995, 8.127], [-3.834, 6.648, 8.205], [-9.631, 3.331, 8.202], [-11.515, 0.011, 8.238], [-1.942, 3.357, 8.236], [-7.709, 6.639, 8.265], [-5.757, 3.308, 8.285], [-11.545, 6.682, 8.356], [-9.629, 9.984, 8.359], [-5.825, 9.975, 10.434], [-3.8, 6.676, 10.539], [-9.643, 3.312, 10.533], [-11.479, 0.043, 10.591], [-1.992, 3.36, 10.625], [-7.718, 6.599, 10.636], [-5.732, 3.245, 10.661], [-11.583, 6.704, 10.778], [-9.642, 9.976, 10.778], [-1.963, 1.09, 11.132], [-5.759, 7.759, 11.166], [-7.689, 4.34, 11.348], [-11.58, 4.429, 11.422], [-3.899, 4.526, 11.512], [-2.003, 7.874, 11.519], [-5.729, 1.027, 11.513], [-9.585, 7.711, 11.569], [-9.633, 1.21, 11.593], [-2.071, 4.231, 13.257], [-2.326, 0.522, 13.316], [-5.327, 8.326, 13.349], [-7.842, 3.675, 13.603], [-2.669, 8.514, 13.682], [-11.094, 3.801, 13.696], [-9.642, 1.99, 13.889], [-9.119, 7.366, 13.927], [-5.519, 0.843, 13.925], [-4.366, 4.602, 13.944], [-12.33, 9.766, 14.312], [-2.359, 6.345, 14.408], [-9.291, 5.147, 14.708], [-3.492, 1.943, 14.825], [-7.213, 8.617, 14.818], [-10.017, 9.383, 14.888], [-5.958, 3.086, 14.881], [-4.624, 6.816, 15.064], [-0.806, 0.98, 15.141], [-11.971, 5.365, 15.277], [-6.84, 5.588, 15.994], [-8.067, 1.821, 16.172], [-4.943, 9.549, 16.243], [-1.683, 3.297, 16.311], [-11.564, 7.741, 16.315], [-8.386, 8.767, 17.359], [-10.045, 4.81, 17.397], [-4.862, 2.688, 17.381], [-3.38, 6.708, 17.529], [-11.408, 0.754, 17.605], [-4.421, 0.214, 18.563], [-9.395, 2.304, 18.537], [-2.9, 4.195, 18.605], [-7.902, 6.2, 18.468], [-12.883, 8.248, 18.605], [-3.847, 9.229, 18.707], [-6.909, 1.231, 18.597], [-11.916, 3.258, 18.721], [-5.421, 5.176, 18.518], [-10.337, 7.303, 18.674], [-5.897, 7.68, 19.696], [-10.871, 9.79, 19.742], [-2.411, 1.718, 19.77], [-7.404, 3.745, 19.702], [-12.412, 5.766, 19.735], [-2.555, 8.728, 21.045], [-5.657, 0.726, 20.978], [-10.624, 2.707, 21.03], [-4.13, 4.736, 20.972], [-9.074, 6.719, 20.986], [-3.645, 2.202, 22.136], [-8.634, 4.229, 22.107], [-2.094, 6.227, 22.143], [-7.084, 8.248, 22.116], [-10.167, 0.227, 22.171], [-1.133, 1.226, 22.174], [-6.13, 3.227, 22.092], [-11.136, 5.235, 22.113], [-4.592, 7.236, 22.109], [-9.596, 9.222, 22.122], [-5.08, 9.721, 23.335], [-8.129, 1.734, 23.265], [-1.64, 3.735, 23.252], [-6.622, 5.734, 23.166], [-11.606, 7.721, 23.303], [-11.422, 0.707, 24.566], [-4.865, 2.673, 24.525], [-9.902, 4.75, 24.496], [-3.328, 6.736, 24.517], [-8.332, 8.749, 24.515], [-2.862, 4.213, 25.684], [-7.852, 6.223, 25.551], [-12.876, 8.191, 25.733], [-4.405, 0.212, 25.778], [-9.399, 2.252, 25.648], [-11.922, 3.205, 25.611], [-5.367, 5.218, 25.495], [-10.347, 7.252, 25.711], [-3.813, 9.212, 25.745], [-6.899, 1.22, 25.679]]}, "structure_relaxed_in_r2scan": {"lattice_angstrom": [[-1.923, 9.993, 0.0], [-11.539, 0.0, 0.0], [-0.889, 0.346, 44.154]], "species": ["Sn", "Sn", "Sn", "Sn", "Sn", "Sn", "Sn", "Sn", "Sn", "Sn", "Pt", "Pt", "Pt", "Pt", "Pt", "Pt", "Pt", "Pt", "Pt", "Pt", "Pt", "Si", "Si", "Si", "Si", "Si", "Si", "Si", "Si", "Si", "Si", "Si", "Si", "Si", "Si", "Si", "Si", "Si", "Si", "Si", "Si", "Si", "Si", "Si", "Si", "Si", "Si", "Si", "Si", "Si", "Si", "Si", "Si", "Si", "Si", "Si", "Si", "Si", "Si", "Si", "Si", "Si", "Si", "Si", "Si", "Si", "Si", "Si", "Si", "Si", "Si", "Si", "Si", "Si", "Si", "Si", "Si", "Si", "Si", "Si", "Si", "Si", "Si", "Si", "Si", "Si", "Si", "Si", "Si", "Si", "Si", "Si", "Si", "Si", "Si", "Si", "Si", "Si", "Si", "Si", "Si", "Si", "Si", "Si", "Si", "Si", "Si", "Si", "Si", "Si", "Si", "Si", "Si", "Si", "Si", "Si", "Si", "Si", "Si", "Si", "Si", "Si", "Si", "Si", "Si", "Si", "Si", "Si", "Si", "Si", "Si", "Si", "Si", "Si", "Si", "Si", "Si", "Si", "Si", "Si", "Si", "Si", "Si", "Si", "Si", "Si", "Si", "Si", "Si", "Si", "Si", "Si", "Si", "Si", "Si", "Si", "Si", "Si", "Si", "Si", "Si", "Si", "Si", "Si", "Si", "Si", "Si", "Si", "Si", "Si", "Si", "Si", "Si", "Si", "Pt", "Si", "Si", "Si", "Pt", "Si", "Pt", "Si", "Si", "Si", "Si", "Si", "Pt", "Pt", "Pt", "Pt", "Pt", "Pt", "Pt", "Pt", "Sn", "Sn", "Sn", "Sn", "Sn", "Sn", "Sn", "Sn", "Sn", "Sn", "Pt", "Pt", "Pt", "Pt", "Pt", "Pt", "Pt", "Pt", "Pt", "Pt", "Sn", "Sn", "Sn", "Sn", "Sn", "Sn", "Sn", "Sn", "Sn", "Sn", "Pt", "Pt", "Pt", "Pt", "Pt", "Pt", "Pt", "Pt", "Pt", "Pt", "Sn", "Sn", "Sn", "Sn", "Sn", "Sn", "Sn", "Sn", "Sn", "Sn", "Pt", "Pt", "Pt", "Pt", "Pt", "Pt", "Pt", "Pt", "Pt", "Pt"], "cartesian_positions_angstrom": [[-10.035, 9.389, -17.368], [-4.896, 7.323, -17.331], [-11.507, 5.398, -17.322], [-6.451, 3.397, -17.364], [-1.41, 1.358, -17.215], [-9.618, 2.925, -16.262], [-3.413, 4.313, -16.26], [-7.97, 6.53, -16.178], [-5.131, 0.178, -16.027], [-1.767, 8.065, -15.994], [-10.707, 7.488, -15.312], [-2.855, 0.492, -14.94], [-5.987, 7.866, -14.8], [-3.588, 6.488, -14.796], [-1.671, 2.892, -14.783], [-5.484, 3.464, -14.777], [-9.319, 9.859, -14.741], [-11.14, 4.824, -14.602], [-8.089, 4.406, -14.583], [-0.178, 0.306, -14.506], [-9.336, 1.625, -14.052], [-1.814, 5.212, -13.879], [-11.568, 9.231, -13.852], [-7.037, 2.036, -13.762], [-5.989, 5.629, -13.845], [-3.734, 2.312, -13.767], [-3.804, 8.685, -13.771], [-8.007, 8.248, -13.614], [-9.362, 6.17, -13.611], [-11.308, 2.659, -13.485], [-7.616, 2.179, -11.434], [-1.911, 5.503, -11.48], [-11.54, 8.882, -11.473], [-5.805, 5.566, -11.457], [-3.813, 2.222, -11.396], [-3.819, 8.858, -11.417], [-7.713, 8.851, -11.352], [-9.603, 5.616, -11.328], [-11.517, 2.28, -11.218], [-5.76, 9.975, -10.669], [-3.84, 6.627, -10.672], [-5.74, 3.349, -10.621], [-11.574, 6.671, -10.635], [-13.442, 9.989, -10.631], [-9.629, 9.973, -10.602], [-9.528, 3.36, -10.617], [-1.932, 3.352, -10.542], [-7.669, 6.662, -10.512], [-3.838, 6.652, -8.289], [-5.765, 9.995, -8.287], [-5.749, 3.339, -8.257], [-11.551, 6.672, -8.267], [-13.454, 9.995, -8.263], [-9.62, 9.994, -8.249], [-9.573, 3.349, -8.253], [-1.924, 3.342, -8.202], [-7.673, 6.665, -8.181], [-5.764, 1.111, -7.477], [-11.519, 4.45, -7.471], [-1.921, 1.106, -7.47], [-1.929, 7.774, -7.468], [-5.743, 7.784, -7.465], [-9.612, 1.12, -7.466], [-9.622, 7.774, -7.462], [-3.844, 4.454, -7.45], [-7.664, 4.44, -7.443], [-7.693, 4.442, -5.104], [-9.616, 7.773, -5.104], [-9.616, 1.11, -5.104], [-3.846, 4.442, -5.104], [-5.77, 7.773, -5.104], [-5.77, 1.11, -5.104], [-11.539, 4.442, -5.104], [-1.923, 7.773, -5.104], [-1.923, 1.11, -5.104], [-5.77, 5.552, -4.318], [-7.693, 8.883, -4.318], [-7.693, 2.221, -4.318], [-1.923, 5.552, -4.318], [-3.846, 8.883, -4.318], [-3.846, 2.221, -4.318], [-9.616, 5.552, -4.318], [-11.539, 8.883, -4.318], [-11.539, 2.221, -4.318], [-5.77, 5.552, -1.963], [-7.693, 8.883, -1.963], [-7.693, 2.221, -1.963], [-1.923, 5.552, -1.963], [-3.846, 8.883, -1.963], [-3.846, 2.221, -1.963], [-9.616, 5.552, -1.963], [-11.539, 8.883, -1.963], [-11.539, 2.221, -1.963], [-3.846, 6.662, -1.178], [-5.77, 9.993, -1.178], [-5.77, 3.331, -1.178], [-11.539, 6.662, -1.178], [-1.923, 9.993, -1.178], [-1.923, 3.331, -1.178], [-7.693, 6.662, -1.178], [-9.616, 9.993, -1.178], [-9.616, 3.331, -1.178], [-3.846, 6.662, 1.178], [-5.77, 9.993, 1.178], [-5.77, 3.331, 1.178], [-11.539, 6.662, 1.178], [-1.923, 9.993, 1.178], [-1.923, 3.331, 1.178], [-7.693, 6.662, 1.178], [-9.616, 9.993, 1.178], [-9.616, 3.331, 1.178], [-1.923, 7.773, 1.963], [-1.923, 1.11, 1.963], [-3.846, 4.442, 1.963], [-9.616, 7.773, 1.963], [-9.616, 1.11, 1.963], [-11.539, 4.442, 1.963], [-5.77, 7.773, 1.963], [-5.77, 1.11, 1.963], [-7.693, 4.442, 1.963], [-1.923, 7.773, 4.318], [-1.923, 1.11, 4.318], [-3.846, 4.442, 4.318], [-9.616, 7.773, 4.318], [-9.616, 1.11, 4.318], [-11.539, 4.442, 4.318], [-5.77, 7.773, 4.318], [-5.77, 1.11, 4.318], [-7.693, 4.442, 4.318], [-11.539, 8.883, 5.104], [-11.539, 2.221, 5.104], [-1.923, 5.552, 5.104], [-7.693, 8.883, 5.104], [-7.693, 2.221, 5.104], [-9.616, 5.552, 5.104], [-3.846, 8.883, 5.104], [-3.846, 2.221, 5.104], [-5.77, 5.552, 5.104], [-3.849, 2.238, 7.441], [-3.833, 8.885, 7.456], [-11.555, 2.227, 7.455], [-1.896, 5.571, 7.46], [-7.736, 8.868, 7.462], [-5.774, 5.536, 7.472], [-9.638, 5.567, 7.471], [-11.523, 8.878, 7.482], [-7.685, 2.199, 7.485], [-5.799, 9.994, 8.123], [-3.833, 6.65, 8.206], [-9.625, 3.334, 8.194], [-11.513, 0.011, 8.233], [-1.937, 3.36, 8.243], [-7.703, 6.643, 8.26], [-5.757, 3.314, 8.282], [-11.542, 6.679, 8.355], [-9.629, 9.985, 8.357], [-5.82, 9.975, 10.433], [-3.794, 6.677, 10.543], [-9.632, 3.301, 10.523], [-11.476, 0.034, 10.584], [-1.982, 3.355, 10.628], [-7.71, 6.611, 10.628], [-5.742, 3.256, 10.658], [-11.572, 6.7, 10.782], [-9.641, 9.985, 10.782], [-1.954, 1.086, 11.143], [-5.752, 7.757, 11.173], [-7.696, 4.362, 11.345], [-11.556, 4.425, 11.414], [-3.904, 4.526, 11.493], [-1.986, 7.863, 11.495], [-5.725, 1.038, 11.499], [-9.578, 7.723, 11.556], [-9.635, 1.202, 11.559], [-2.087, 4.23, 13.235], [-2.343, 0.516, 13.325], [-5.37, 8.329, 13.362], [-7.873, 3.689, 13.595], [-2.64, 8.507, 13.672], [-11.044, 3.829, 13.682], [-9.644, 1.976, 13.873], [-9.135, 7.422, 13.903], [-5.405, 0.885, 13.878], [-4.391, 4.606, 13.927], [-12.337, 9.766, 14.311], [-2.354, 6.33, 14.37], [-9.277, 5.213, 14.716], [-3.462, 1.943, 14.844], [-7.252, 8.648, 14.802], [-10.098, 9.347, 14.966], [-5.977, 3.107, 14.877], [-4.598, 6.806, 15.04], [-0.796, 0.956, 15.139], [-11.984, 5.354, 15.231], [-6.838, 5.638, 15.984], [-8.062, 1.832, 16.172], [-4.938, 9.52, 16.242], [-1.644, 3.278, 16.298], [-11.637, 7.7, 16.33], [-8.42, 8.78, 17.34], [-10.032, 4.798, 17.395], [-4.86, 2.7, 17.365], [-3.398, 6.705, 17.518], [-11.4, 0.743, 17.598], [-4.424, 0.216, 18.538], [-9.383, 2.305, 18.533], [-2.883, 4.214, 18.586], [-7.895, 6.23, 18.451], [-12.894, 8.247, 18.63], [-3.849, 9.221, 18.709], [-6.913, 1.231, 18.601], [-11.919, 3.255, 18.707], [-5.423, 5.176, 18.542], [-10.351, 7.295, 18.664], [-5.909, 7.689, 19.687], [-10.868, 9.778, 19.738], [-2.414, 1.716, 19.743], [-7.408, 3.751, 19.695], [-12.397, 5.765, 19.732], [-2.562, 8.729, 21.053], [-5.643, 0.708, 20.97], [-10.636, 2.697, 21.016], [-4.127, 4.729, 20.962], [-9.077, 6.704, 20.976], [-3.642, 2.207, 22.119], [-8.64, 4.211, 22.104], [-2.097, 6.225, 22.135], [-7.093, 8.223, 22.128], [-10.163, 0.226, 22.174], [-1.139, 1.22, 22.157], [-6.126, 3.216, 22.09], [-11.138, 5.217, 22.119], [-4.597, 7.229, 22.095], [-9.591, 9.218, 22.133], [-5.096, 9.723, 23.331], [-8.116, 1.727, 23.267], [-1.644, 3.731, 23.266], [-6.625, 5.718, 23.159], [-11.588, 7.7, 23.284], [-11.435, 0.726, 24.554], [-4.851, 2.676, 24.543], [-9.896, 4.734, 24.503], [-3.344, 6.736, 24.51], [-8.31, 8.737, 24.54], [-2.853, 4.219, 25.702], [-7.851, 6.204, 25.563], [-12.879, 8.189, 25.648], [-4.387, 0.239, 25.776], [-9.401, 2.226, 25.648], [-11.91, 3.211, 25.634], [-5.367, 5.219, 25.474], [-10.348, 7.248, 25.7], [-3.8, 9.238, 25.73], [-6.908, 1.203, 25.667]]}}], "notes_on_the_results": {"notes": ["the chemical potentials given are in the middle of the range that the two crystals allow; the search could add or remove atoms at those, as if from a reservoir, and the interface energy includes what that gained; had the two crystals been their only source, with pure elements left over, the same cells would give about 0.8 J/m², or less if those elements reacted in turn"]}, "run_times": ["structure search with the learned potential PET-MAD, 3 runs (187 to 254 atoms): 1,008 to 1,065 s each on 16 vCPUs (AMD EPYC).", "r²SCAN relaxation in our DFT code (187 atoms): 166 s on 16 vCPUs (AMD EPYC).", "r²SCAN single point in our DFT code (187 atoms): 682 s on 16 vCPUs (AMD EPYC).", "r²SCAN relaxation in our DFT code (254 atoms): 220 s on 60 vCPUs (AMD EPYC).", "r²SCAN single point in our DFT code (254 atoms): 164 s on 60 vCPUs (AMD EPYC)."]}